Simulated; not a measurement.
{"formula": "Y2AgAuO4", "space_group": "P-6m2", "property": "Seebeck coefficient against doping and temperature", "of": {"carriers": "electrons"}, "method": {"name": "Boltzmann equation at a constant relaxation time, on HSE06's bands with spin–orbit coupling, as our own script fitted them to its levels and r²SCAN's", "program": "The DFT code and BoltzTraP2 26.3.1", "known_error": "In our only tests with gaps over 1 eV in r²SCAN, on three oxides and TiCoSb, whose gaps reach 2.2 eV, it fell short of all 14 measured coefficients, typically by a third. Our checks add no k-points between the lines that a note describes, so a value can occasionally be off by several times what they show, above all where many bands cross near an edge, as in a supercell."}, "notes": ["Each mass is that of one parabolic band with as many electrons and the same conductivity or Seebeck coefficient.", "The values without an axis are for grains of all orientations side by side.", "While one sign of carrier conducts, the coefficient depends on how the relaxation time changes with energy, and not on its length. The second set of values has scattering in proportion to the density of states, which in doped crystals missed measurements by more, nearly always falling short, and sometimes had the wrong sign.", "Doping only moves the Fermi level in the static crystal's bands, which is crude at 10²¹ per cm³. Phonon drag and polarons are left out, and whether the crystal can be so doped or so heated isn't calculated.", "The remaining notes are on the crystal's structure and ground state.", "r²SCAN puts Cu's and Ag's filled d levels too high, so such a compound's gap is typically 0.8 to 1.5 eV too narrow, and can close.", "With spin–orbit coupling a gap in r²SCAN is usually too narrow, so it needn't be nearer the real one than the gap without."], "caution": "Some of these results are doubtful; see the notes after them.", "structure": {"cell": {"a": 3.529, "c": 12.233}, "sites": [["Ag", "1a", 0, 0, 0], ["Y", "2h", "1/3", "2/3", 0.2528], ["Au", "1f", "2/3", "1/3", 0.5], ["O", "2g", 0, 0, 0.1682], ["O", "2i", "2/3", "1/3", 0.3348]], "relaxed_in": "r²SCAN", "starting_structure": "a calculated one from the Open Quantum Materials Database"}, "values": {"net_doping_per_cm3": [1e+18, 1e+19, 1e+20, 1e+21], "seebeck_coefficient_microvolt_per_K": {"300 K": [-486, -291, -125, -52], "600 K": [-607, -410, -228, -102], "900 K": [-692, -495, -304, -147]}, "seebeck_coefficient_with_scattering_by_density_of_states_microvolt_per_K": {"300 K": [-430, -236, -69, 6], "600 K": [-521, -324, -137, -7], "900 K": [-592, -394, -202, -48]}, "seebeck_coefficient_by_axis_microvolt_per_K": {"a": {"300 K": [-490, -296, -134, -63], "600 K": [-627, -431, -250, -119], "900 K": [-718, -520, -329, -168]}, "c": {"300 K": [-482, -287, -117, -30], "600 K": [-584, -387, -201, -66], "900 K": [-655, -457, -265, -103]}}, "conductivity_over_relaxation_time_1e18_per_ohm_m_s": {"300 K": [0.03, 0.29, 2.7, 19], "600 K": [0.024, 0.24, 2.2, 15], "900 K": [0.017, 0.17, 1.7, 12]}, "conductivity_over_relaxation_time_by_axis_1e18_per_ohm_m_s": {"a": {"300 K": [0.022, 0.21, 2.0, 19], "600 K": [0.019, 0.19, 1.8, 15], "900 K": [0.016, 0.15, 1.5, 13]}, "c": {"300 K": [0.046, 0.46, 4.1, 19], "600 K": [0.034, 0.34, 3.0, 15], "900 K": [0.021, 0.21, 2.0, 12]}}, "fermi_level_above_the_conduction_band_bottom_eV": {"300 K": [-0.08, -0.02, 0.07, 0.24], "600 K": [-0.23, -0.11, 0.02, 0.21], "900 K": [-0.42, -0.24, -0.06, 0.16]}, "conductivity_mass_in_electron_masses": {"300 K": [0.95, 0.96, 1.0, 1.5], "600 K": [1.2, 1.2, 1.3, 1.8], "900 K": [1.6, 1.6, 1.7, 2.3]}, "seebeck_mass_in_electron_masses": {"300 K": [0.94, 0.95, 1.0, 1.8], "600 K": [1.2, 1.2, 1.3, 1.8], "900 K": [1.6, 1.6, 1.6, 2.0]}, "highest_power_factor_over_relaxation_time_1e10_W_per_m_K2_s": {"300 K": 6.2, "600 K": 16, "900 K": 27}, "doping_at_that_power_factor_per_cm3": {"300 K": 5e+20, "600 K": 6e+20, "900 K": 1e+21}, "seebeck_coefficient_at_that_power_factor_microvolt_per_K": {"300 K": -72, "600 K": -124, "900 K": -147}, "with_a_coefficient_of_at_least_100_microvolt_per_K": {"highest_power_factor_over_relaxation_time_1e10_W_per_m_K2_s": {"300 K": 4.5}, "doping_at_that_power_factor_per_cm3": {"300 K": 2e+20}, "seebeck_coefficient_at_that_power_factor_microvolt_per_K": {"300 K": -101}}, "gap_of_these_bands_eV": 3.25}, "ground_state": {"method": "r²SCAN", "program": "dft", "energy_above_hull_meV_per_atom": 51, "magnetic_order": "none"}, "notes_on_the_results": {"notes": ["The bands are r²SCAN's, corrected by a fit to HSE06's own levels at 41 k-points. Near the edges the fit misses a point that is left out of it by about 5 meV, on average.", "The bands have a gap of 3.25 eV, against a gap of 2.45 eV in r²SCAN with spin–orbit coupling.", "The sums count the calculated bands' states within 1.2 eV of the band edges, with BoltzTraP2's limit on the Fermi function's argument (fd._FD_XMAX) set to 60. For the second set, our script finds the mean squared velocity at each energy in bins of 0.005 meV, on up to eight randomly shifted k-meshes.", "BoltzTraP2 interpolated the bands from 350 k-points that symmetry leaves distinct, and misses further points near the edges by about 1 meV. The crystal's lattice planes lie up to 12.2 Å apart, so each k-point near a band edge was put on a line of 12 across the zone, at right angles to those planes. As a check, the sums were repeated with lines of half as many, and with a Fourier series that is smoother from one line to the next, each time with other random shifts. That changes the given tables of Seebeck coefficients and conductivities by 2% or less, with a coefficient's size taken as at least 86 μV/K and at most 500.", "The highest power factor is sought among the dopings of 10¹⁷ to 10²¹ per cm³ that give the coefficient the carriers' own sign, and leave the Fermi level within 0.5 eV of the gap. At 900 K it is still rising at one of those limits. At 300 K its coefficient is under 100 μV/K in size, so the carriers' own conduction of heat would leave a poor thermoelectric."]}, "run_times": {"this_property": ["r²SCAN+SOC single point with band energies, 3 runs (8 atoms, 98 k-points): from 7 s (bands at 32 k-points) to 38 s (bands at 116 k-points) on 16 vCPUs, summing to 57 s.", "r²SCAN+SOC single point with band energies, 3 runs (8 atoms, 98 k-points): from 12 s (bands at 2 k-points) to 59 s (bands at 10 k-points) on 4 vCPUs (Intel Xeon), summing to 1.9 min.", "Gaussian-process model of a hybrid's correction to the bands, 3 runs: 1 to 2 s each on 4 vCPUs (Intel Xeon), summing to 5 s.", "HSE06+SOC single point with band energies, 2 runs (8 atoms, 50 k-points, light settings): 51 s (bands at 13 k-points) and 66 s (bands at 18 k-points) on 16 vCPUs (AMD EPYC).", "r²SCAN+SOC single point with band energies (8 atoms, 98 k-points, bands at 121 k-points): 72 s on 16 vCPUs (Intel Xeon).", "BoltzTraP2, band interpolation and Boltzmann transport, 3 runs (8 atoms, 10 bands): from 19 s to 21 s (both of those: 350 irreducible k-points) on 4 vCPUs (AMD EPYC), summing to 60 s.", "Together these used 78 vCPU-minutes."]}}